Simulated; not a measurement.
{"formula": "YZr5N4", "space_group": "C2/m", "property": "orbital make-up of the electronic states", "method": {"name": "r²SCAN, with Löwdin's projections of the states", "program": "our DFT code", "known_error": "In our tests on 61 crystals, our DFT code and VASP agreed within 0.05 eV on a centre and 1 point on a share nine times in ten, but another choice of orbitals often changes a share by 10 to 60% of itself, and typically moves a centre by 0.1 eV, or by 0.3 for an early metal's d and 0.7 for a metal's p."}, "notes": ["Our DFT code projects the states on free atoms' orbitals, made orthogonal by Löwdin's method, and our own script averages over energy, so counts and shares are approximate.", "A shell's centre is the mean energy of the middle 80% of its filled states, over all its element's atoms, and its marks are the means around their 10% and 90% points. Its count includes its share of the bonds, so a formally empty shell has one too.", "What a shell has below the lowest energy that is counted, as in the 2s bands of N, O and F, is left out, so its count can be short.", "Energies are from the Fermi level, and states are counted down to −12 eV. A shell may have gaps between its marks, so its centre is a mean and needn't be a level. Weight in a distant band can pull a mark far out, and the centre too.", "Densities of states are of both spins, and are converged to about 5%, except beside narrow peaks and in dips. Those at the Fermi level are averaged over about 0.1 eV, so beside a steep edge they take in its tail.", "The rest of the states lies in shells that aren't named, such as most elements' outer s, or in no orbital, as between the atoms. Most metals' empty p shells aren't projected on, so their neighbours' counts and shares take in part of that weight.", "The d shell of Y is wide enough to take in part of the neighbours' states, so its weight in the filled states and at the Fermi level can be too high."], "values": {"filled_shells": {"Y 4d": {"electrons_per_atom": 1.8, "centre_eV": -3.56, "lower_mark_eV": -5.8, "upper_mark_eV": -0.7}, "Zr 4d": {"electrons_per_atom": 2.6, "centre_eV": -2.48, "lower_mark_eV": -5.5, "upper_mark_eV": -0.4}, "N 2p": {"electrons_per_atom": 4.1, "centre_eV": -4.7, "lower_mark_eV": -5.8, "upper_mark_eV": -3.4}}, "states_at_the_fermi_level_per_eV_per_atom": 0.37, "mean_states_per_eV_per_atom_in_ranges_from_the_fermi_level": {"−1.5 to 0 eV": 0.5, "−0.3 to 0 eV": 0.4, "0 to 0.3 eV": 0.44, "0 to 1.5 eV": 0.45}, "shares_at_the_fermi_level_percent": {"Zr 4d": 82, "N 2p": 8, "Y 4d": 5, "the rest": 4}, "states_at_the_fermi_level_per_eV_per_atom_of_its_element": {"Y 4d": 0.19, "Zr 4d": 0.61, "N 2p": 0.077}}, "structure": {"cell": {"a": 14.073, "b": 3.321, "c": 6.696, "beta": 104.52}, "sites": [["Y", "2a", 0, 0, 0], ["Zr", "2c", 0, 0, 0.5], ["Zr", "4i", 0.3287, 0, 0.6822], ["Zr", "4i", 0.3361, 0, 0.1512], ["N", "4i", 0.1717, 0, 0.0873], ["N", "4i", 0.4947, 0, 0.734]], "relaxed_in": "r²SCAN", "starting_structure": "a calculated one from the Alexandria database"}, "ground_state": {"method": "r²SCAN", "program": "our DFT code", "energy_above_hull_meV_per_atom": 76, "magnetic_order": "none"}, "notes_on_the_results": {"notes": ["Within 1.5 eV of the Fermi level the density of states, per eV and atom and averaged over about 0.1 eV, is highest (0.63) at the lower end of that range. Within 1.5 eV of the Fermi level it is lowest (0.36) at −0.10 eV."]}, "run_times": {"this_property": ["Our DFT code, r²SCAN single point with density of states (10 atoms, 726 k-points, 4,000-point k-mesh for the density of states): 59 s on 16 vCPUs (AMD EPYC)."]}}